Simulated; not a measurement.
{"formula": "C20H22N4O6", "space_group": "P-1", "property": "Bader charges", "method": {"name": "r²SCAN+rVV10, with Bader's analysis of the density", "program": "our DFT code", "known_error": "In our tests on over 100 crystals, our DFT code's and VASP's mean charges of an element differed by 0.01 e in the median, and by about 0.3 e at most, in perchlorates, where our DFT code's match a calculation with all the electrons."}, "notes": ["Sites are numbered by element in the order of the structure's list, and are given only where an element's atoms differ by 0.05 e or more.", "A Bader charge is not an oxidation state: in a salt it's usually smaller, and in an alloy it also counts how the atoms share the space.", "Our own script averages the atoms' charges, and gives any maximum of the density on a bond between two like atoms of a non-metal or metalloid to those atoms.", "The remaining notes are on the crystal's structure and ground state.", "In a crystal of molecules, the gap in r²SCAN+rVV10 was typically 35 to 45% narrower than by G₀W₀ in our tests."], "values": {"mean_charges_e": {"C": 0.19, "H": 0.12, "O": -0.76, "N": -0.51}, "charges_of_unlike_sites_e": {"C1": 0.0, "C2": 0.55, "C3": 0.27, "C4": -0.03, "C5": 0.0, "C6": 0.55, "C7": 0.6, "C8": 0.02, "C9": -0.03, "C10": 0.0, "H1": 0.06, "H2": 0.05, "H3": 0.07, "H4": 0.1, "H5": 0.13, "H6": 0.06, "H7": 0.63, "H8": 0.07, "H9": 0.12, "H10": 0.04, "H11": 0.03, "O1": -0.52, "O2": -0.52, "O3": -1.23, "N1": 0.31, "N2": -1.33}, "mean_basin_volumes_Å3": {"C": 9.7, "H": 5.8, "O": 16.6, "N": 10.6}}, "structure": {"cell": {"a": 4.647, "b": 8.587, "c": 12.506, "alpha": 74.78, "beta": 82.86, "gamma": 76.05}, "sites": [["C", "2i", 0.0429, 0.0377, 0.2922], ["C", "2i", 0.0367, 0.6335, 0.0307], ["C", "2i", 0.0557, 0.7898, 0.4361], ["C", "2i", 0.0747, 0.7813, 0.0637], ["C", "2i", 0.0848, 0.0481, 0.6117], ["C", "2i", 0.1853, 0.4733, 0.0818], ["C", "2i", 0.3077, 0.9608, 0.2424], ["C", "2i", 0.3202, 0.712, 0.3885], ["C", "2i", 0.3869, 0.4421, 0.1725], ["C", "2i", 0.4448, 0.7972, 0.292], ["H", "2i", 0.0604, 0.8352, 0.7448], ["H", "2i", 0.092, 0.7557, 0.153], ["H", "2i", 0.1113, 0.115, 0.9604], ["H", "2i", 0.2618, 0.4688, 0.2481], ["H", "2i", 0.2896, -0.0098, 0.5731], ["H", "2i", 0.2799, 0.8181, 0.0242], ["H", "2i", 0.3143, 0.1507, 0.1161], ["H", "2i", 0.3508, 0.2611, 0.7468], ["H", "2i", 0.4246, 0.5857, 0.4259], ["H", "2i", 0.5036, 0.313, 0.1929], ["H", "2i", 0.4515, 0.4791, 0.8507], ["O", "2i", 0.0763, 0.5703, 0.5893], ["O", "2i", 0.3283, 0.2389, 0.4307], ["O", "2i", 0.4355, 0.0365, 0.1479], ["N", "2i", 0.0733, 0.2981, 0.4626], ["N", "2i", 0.1445, 0.3436, 0.0499]], "relaxed_in": "r²SCAN+rVV10", "starting_structure": "a measured one from the Crystallography Open Database"}, "ground_state": {"method": "r²SCAN+rVV10", "program": "our DFT code", "energy_above_hull_meV_per_atom": 300, "magnetic_order": "none"}, "notes_on_the_results": {"notes": ["The remaining notes are on the crystal's structure and ground state.", "Its volume ends 9% smaller than in the measured structure from which it began. The calculation leaves out thermal and zero-point expansion."]}, "run_times": {"this_property": ["Our DFT code, r²SCAN+rVV10 single point with Bader charges (52 atoms, 112 k-points): 38 s on 16 vCPUs (AMD EPYC)."]}}